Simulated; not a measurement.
{"formula": "KEuMnO3", "space_group": "Cmcm", "property": "refractive index and optical absorption", "method": {"name": "r²SCAN+U by independent particles, moved to HSE06's gap, without excitons, local fields, phonons or spin–orbit coupling", "program": "dft", "known_error": "We have no test on magnets, and in our tests on 54 other crystals with direct gaps over 1.2 eV, it missed the refractive index measured below the gap by 3% on average."}, "notes": ["Spin–orbit coupling, which is left out, splits a partly filled f shell, and may change the gap and this spectrum markedly.", "HSE06 can hold up moments and open a false gap in a compound that is really a metal, as many with one d electron or a mixed valence are.", "The onsets share the error of HSE06's gap. In our tests on 44 magnetic insulators of 3d metals, HSE06 missed the measured gap, mostly an edge of absorption, by 0.7 eV on average, and was usually too wide.", "The remaining notes are on the crystal's structure and ground state.", "r²SCAN puts Eu's filled 4f levels too high, which narrows the gap of a compound of divalent Eu or closes it, and its volume can be 5% too small. It also binds trivalent Eu too weakly, by about 0.6 eV for each Eu atom beyond its usual error, in our test against measurement.", "Beside the open 4f shell of trivalent Ce, Eu or Yb, the gap in r²SCAN+U usually opens at the 4f levels, and was 4 to 8 times too narrow in our tests on five oxides.", "r²SCAN+U can choose the wrong magnetic order, or give one to a crystal that really has none."], "caution": "Some of these results are doubtful; see the notes after them.", "structure": {"cell": {"a": 3.613, "b": 12.027, "c": 9.764}, "sites": [["K", "4c", 0, 0.2684, 0.25], ["Eu", "4a", 0, 0, 0], ["Mn", "4c", 0, 0.54, 0.25], ["O", "4c", 0, 0.9549, 0.25], ["O", "8f", 0, 0.3908, 0.5703]], "relaxed_in": "r²SCAN+U (U = 1.7 eV on Mn)", "starting_structure": "a calculated one from the Open Quantum Materials Database"}, "values": {"refractive_index_at_long_wavelengths": 2.08, "electronic_permittivity": 4.38, "refractive_index_at_589_nm": 0.77, "refractive_index_at_589_nm_by_polarisation": {"along a": 0.72, "along b": 1.63, "along c": 0.06}, "birefringence_at_long_wavelengths": 0.641, "birefringence_at_589_nm": 1.643, "abbe_number": null, "onset_of_direct_absorption_at_1_per_μm_eV": 1.74, "onset_above_band_gap_eV": 0.02, "onset_of_direct_absorption_at_10_per_μm_eV": 1.75, "direct_absorption_at_589_nm_per_μm": null, "efficiency_of_an_ideal_solar_cell_0.5_μm_thick_by_direct_absorption_percent": 25.9}, "ground_state": {"method": "r²SCAN+U", "program": "dft", "energy_above_hull_meV_per_atom": 137, "magnetic_order": "antiferromagnetic", "kind_of_order_is_decided_in_this_method": false}, "notes_on_the_results": {"notes": ["Every transition is moved up by 1.44 eV, which makes the least direct gap 1.74 eV, as in HSE06. That is also its band gap, to within 0.02 eV.", "The transition across r²SCAN+U's least direct gap is weak: its Kane energy 2|p|²/m is 0.05 eV, as a mean over polarisations (0.00 along a, 0.00 along b and 0.14 along c). No transition at that point up to 3.0 eV higher has a mean Kane energy of 1 eV. But absorption is strong just above that gap, so the transition across the least direct gap doesn't describe the edge.", "Some polarisation reaches 1 per μm at 1.74 eV, and at 1.87 eV all of them do, a spread of 0.13 eV. By axis, it is first reached at 1.80 eV along a, 1.83 eV along b and 1.74 eV along c.", "Up to 9 eV, the mean ε₂, smoothed by 0.1 eV, has peaks of 9.2 at 1.9 eV, 0.79 at 3.6 eV and 1.8 at 5.4 eV.", "Light of 589 nm lies above the direct gap, so the index there is the real part of a complex one, which we haven't tested and which can change fast with the wavelength. The mean index doesn't rise from 656 nm to 486, where it is 2.61 and 1.60, so it has no Abbe number.", "The mean indices, the absorption, its onsets and the efficiency are from n and k averaged over the three principal polarisations, whose permittivities are the eigenvalues of the complex tensor. The electronic permittivity is the mean of those eigenvalues in the static limit, and so needn't be the mean index squared. At 589 nm the three polarisations have indices of 0.06, 0.53 and 1.71, and coefficients 4πk/λ of 41, 2.6 and 0.19 per μm. The calculated state has less symmetry than the space group, so the principal polarisations aren't those that the space group singles out, and this spectrum is that of one domain. The onsets that are given for single polarisations are for linear ones, which needn't be these. Where the polarisations differ much, a real film or powder can be far from their mean, depending on its grains' size and orientation. For the first polarisation, ε₁ is negative, and a flat face would reflect 95% of the light, so the coefficient says how fast light dies away inside the crystal, and not how much of a beam is absorbed. No mean absorption is given at that wavelength, since at least one polarisation both absorbs and has a negative ε₁, with a reflectance of over 90%, so its coefficient is no fair measure of its absorption. Strong transitions at lower photon energies push at least one polarisation's ε₁ near or below zero there. Local fields and those transitions' lifetimes would move and weaken that resonance, so the values at this wavelength are only rough.", "Sunlight (AM1.5G) offers 21.8 mA/cm² above the band gap of 1.72 eV, of which a film 500 nm thick on a mirror, with no reflection at its front, absorbs 19.8. With only the radiative loss of a perfect absorber with that gap, a film's efficiency would be 25.9%. That is as uncertain as the absorption near the edge.", "At photon energies where a polarisation has a negative ε₁ and an ε₂ under 0.05, it reflects light and hardly absorbs it, so its k counts as zero in the absorption, the onsets and the efficiency.", "The shift exceeds the gap that it corrects, so the strength of the absorption near the edge is uncertain. Where that absorption is strong, the index is uncertain too, even at long wavelengths. In a magnet one shift for all transitions is crude, and those within an ion's own shell, which colour many such crystals, are missing. Its magnetic order, with its orbitals, has less symmetry than the given structure, and so adds to any difference between polarisations. Domains, or warmth, would average that part out. r²SCAN+U misplaces the f levels of Eu, so the transitions from or to them are unreliable.", "The order of its spins splits polarisations that the given structure makes alike, so the spread of the onsets is unsure, and the birefringence may owe something to that order.", "The remaining notes are on the crystal's structure and ground state.", "Its Eu has a moment of about 6 μB, which marks it as trivalent, or nearly so. The real trivalent ion has no moment in its ground state, since its orbital moment, which is left out here, cancels its spin. r²SCAN+U also puts its one empty majority-spin 4f level at or just above the Fermi level, which closes any real gap or makes it far too narrow.", "In its magnetic order, a distortion strains the crystal by up to 0.3% and shifts atoms by up to 0.03 Å, which is averaged out in the structure that is given."]}, "run_times": {"this_property": ["HSE06 single point with band energies (24 atoms, 20 k-points, bands at 7 k-points, spin-polarised): 83 s on 16 vCPUs (Intel Xeon).", "r²SCAN+U single point with independent-particle optics (24 atoms, 90 k-points, 271 bands, k·p interpolation between the k-points, spin-polarised): 3.1 min on 16 vCPUs (Intel Xeon).", "r²SCAN+U single point with independent-particle optics (24 atoms, 90 k-points, 1 k-point for the optics, 97 empty bands, spin-polarised): 48 s on 16 vCPUs (AMD EPYC).", "Together these used 84 vCPU-minutes."]}}